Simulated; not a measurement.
{"property": "how strain changes a hop's barrier", "host": "silicon", "formula": "Si", "defect": "an interstitial As", "symbol": "As_i", "method": "Plane-wave PAW DFT, in a supercell of 256 sites with one k-point away from Γ, Gaussian smearing of 0.01 eV and no symmetry, at 0 K and without vibrations, dispersion or spin–orbit coupling. The starts are the lowest form and the highest saddle of the lowest path for long-range travel that a search with elastic bands had found in r²SCAN, without strain and with an older build. r²SCAN relaxed the atoms to 0.005 eV/Å without strain, and to 0.01 at each strain of the series. The saddle, to twice those forces, came from a minimum-mode search that tested its curvature and order once but not its ends, and was mostly followed by relaxations across that mode and our own Newton steps along it. HSE06, PBEsol and DD-r²SCAN each moved the atoms again, without strain. Each method has its own lattice and elastic constants, and its cutoff's middle is 450 eV in r²SCAN, 390 eV in HSE06, 390 eV in PBEsol and 450 eV in DD-r²SCAN. DD-r²SCAN is a dielectric-dependent global hybrid on r²SCAN, whose 8.5% of exact exchange is the inverse of r²SCAN's optical permittivity. Each relaxed cell was searched for lower electronic states. A strained one starts from the unstrained structure and magnetic order, so another form may come lower under strain. Dipoles come from the stress less the perfect supercell's, averaged over the defect's own symmetry. Charged formation energies have Kumagai and Oba's correction, with r²SCAN's static permittivity and its slope in the strain. Their dipoles take the band edge's own slope, in place of the program's estimated offset. A barrier is a plain difference of energies.", "known_error": "This kind missed its check against measurements. The main methods missed five measured migration volumes, all small, by 93% of their mean size on average. Only one was in a host with a gap, germanium, where r²SCAN has the right sign but over twice the size. No saddle's anisotropy was checked. A migration volume can depend on the supercell's size, mostly in oxides and Ge. In r²SCAN a larger supercell changed 13 of 77 migration volumes by over 10% and 0.5 Å³, with a median of 19% among those. Ten of them were among the 32 in oxides, and two among the five in Ge.", "definitions": "Strain and stress are positive in tension. The conventional cell's a lies along x and its b in the plane of x and y, and tensors are listed as xx, yy, zz, yz, xz and xy. The elastic dipole is minus the formation energy's slope in the strain, with the atoms' chemical potentials fixed. The relaxation volume is that energy's slope in the pressure, where 1 Å³ is 6.24 meV/GPa. It's the crystal's change of volume at a fixed number of sites. An atom's listed neighbours are only its nearest, and may leave out bonds that are over about a tenth longer. A charged defect's values depend on where its electrons go, and have the Fermi level tied to the valence band's top unless they name the conduction band. Where a strain splits either edge, dipoles and slopes take its mean. The barrier is the saddle's energy over the lowest form's, which needn't lie beside it, and leaves out the defect's formation. The migration dipole is the saddle's less the mean over the lowest form's orientations, and a positive migration volume means that pressure raises the barrier. Under biaxial strain the crystal is a film on the named plane with a free face, and under uniaxial stress a bar along the named direction with free sides, both by linear elasticity. Slopes are for the printed orientation under each equivalent plane or direction. The series takes at each sign the one that lowers the energy most, as if the defect could turn, and does so for the form and the saddle separately, so it gives the easiest copy of this hop, which needn't be enough for long-range travel. The barrier's slopes hold only while a strain splits the lowest form's orientations by less than kT.", "notes": ["This charge needn't be the stable one at a given Fermi level.", "The series changes the barrier by more than the margin at which the search met another form. No such rival was strained, so at the larger strains this needn't be the barrier to travel.", "PBEsol has no value for the lowest form, since an atom moved 0.68 Å from r²SCAN's structure.", "At a biaxial strain of -2% in r²SCAN, the lowest form may have changed its form, as an atom moved 0.62 Å."], "host_crystal": {"space_group": "Fd-3m", "a_b_c_Å": {"r²SCAN": [5.444, 5.444, 5.444], "HSE06": [5.439, 5.439, 5.439], "PBEsol": [5.432, 5.432, 5.432], "DD-r²SCAN": [5.438, 5.438, 5.438]}, "volume_per_atom_Å3": {"r²SCAN": 20.17, "HSE06": 20.11, "PBEsol": 20.04, "DD-r²SCAN": 20.1}, "bulk_modulus_GPa": {"r²SCAN": 97, "HSE06": 98, "PBEsol": 94, "DD-r²SCAN": 99}, "elastic_constants_in_r²SCAN_GPa": {"C11": 168, "C12": 61, "C44": 81}, "band_gap_eV": {"r²SCAN": 0.77, "HSE06": 1.14, "PBEsol": 0.47, "DD-r²SCAN": 1.13}, "gap_under_pressure_meV_per_GPa": {"r²SCAN": -17.7, "HSE06": -17.8, "PBEsol": -18.8, "DD-r²SCAN": -17.0}}, "lowest_form": {"charge": -1, "net_spin_μB": 0, "structure_in_r²SCAN": {"point_group_within_0.04_Å": "2", "in_words": "One As lies between the sites, with 2 Si at 2.26 Å and 2 Si at 2.62 Å. One Si has 1 As at 2.26 Å and 3 Si at 2.29 to 2.37 Å, and lies 0.74 Å from a site of Si, which in the perfect crystal has 4 neighbours at a mean 2.36 Å. The host's other largest moves are Si by 0.73 Å.", "nearest_atoms_Å": ["Si 0.98 0.12 0.55", "As -0.98 -0.12 -0.55", "Si -1.23 -2.09 -1.65", "Si 1.97 -1.66 1.59", "Si 2.03 1.21 -1.20", "Si -0.78 1.25 1.67", "Si -2.35 -0.33 -2.77"]}, "elastic_dipole_eV": {"r²SCAN": [11.1, 11.1, 10.8, 6.8, 6.8, 5.1], "HSE06": [11.0, 11.0, 11.0, 7.2, 7.2, 5.0], "DD-r²SCAN": [11.4, 11.4, 11.2, 7.1, 7.1, 5.2]}, "relaxation_volume_Å3": {"r²SCAN": 18.3, "HSE06": 18.0, "DD-r²SCAN": 18.4}, "relaxation_volume_with_the_Fermi_level_at_the_conduction_band_Å3": {"r²SCAN": 21.1, "HSE06": 20.9, "DD-r²SCAN": 21.1}}, "saddle": {"charge": -1, "net_spin_μB": 0, "structure_in_r²SCAN": {"point_group_within_0.04_Å": "m", "in_words": "One As lies between the sites, with 3 Si at 2.23 to 2.32 Å. One Si has 1 As at 2.23 Å and 2 Si at 2.24 to 2.26 Å, and lies 1.03 Å from a site of Si, which in the perfect crystal has 4 neighbours at a mean 2.36 Å. The host's other largest moves are Si by 0.44 Å, Si by 0.38 Å, Si by 0.37 Å and Si by 0.32 Å.", "nearest_atoms_Å": ["Si -0.25 1.06 0.25", "As 0.25 -1.06 -0.25", "Si -1.79 1.62 1.78", "Si 1.26 1.77 -1.26", "Si -1.78 -1.66 -1.20", "Si 1.20 -1.66 1.78"]}, "elastic_dipole_eV": {"r²SCAN": [5.8, 23.8, 5.8, -0.4, -1.6, 0.4], "HSE06": [5.7, 23.4, 5.7, -0.4, -1.7, 0.4], "PBEsol": [4.4, 20.3, 4.4, -0.4, -1.6, 0.4], "DD-r²SCAN": [6.1, 24.3, 6.1, -0.4, -1.7, 0.4]}, "relaxation_volume_Å3": {"r²SCAN": 19.6, "HSE06": 19.0, "PBEsol": 16.6, "DD-r²SCAN": 19.7}, "relaxation_volume_with_the_Fermi_level_at_the_conduction_band_Å3": {"r²SCAN": 22.4, "HSE06": 21.8, "PBEsol": 19.7, "DD-r²SCAN": 22.4}}, "hop": {"largest_moves_between_its_ends": "Si by (-0.8, 0.0, -0.8) Å", "barrier_eV": {"r²SCAN": 0.59, "HSE06": 0.63, "DD-r²SCAN": 0.62}, "migration_dipole_eV": {"r²SCAN": [-5.2, 12.8, -5.2, -0.4, -1.6, 0.4], "HSE06": [-5.3, 12.4, -5.3, -0.4, -1.7, 0.4], "DD-r²SCAN": [-5.3, 13.0, -5.3, -0.4, -1.7, 0.4]}, "migration_volume_Å3": {"r²SCAN": 1.3, "HSE06": 1.0, "DD-r²SCAN": 1.3}, "slopes_of_the_barrier": {"meV_per_%_of_biaxial_strain": {"(0 0 1), (1 0 0)": {"r²SCAN": -114, "HSE06": -110, "DD-r²SCAN": -116}, "(0 1 0)": {"r²SCAN": 198, "HSE06": 198, "DD-r²SCAN": 201}}, "meV_per_%_of_strain_under_uniaxial_stress": {"[1 1 0], [0 1 -1]": {"r²SCAN": -57, "HSE06": -56, "DD-r²SCAN": -58}, "[1 -1 0], [0 1 1]": {"r²SCAN": -50, "HSE06": -47, "DD-r²SCAN": -50}, "[1 0 -1]": {"r²SCAN": 76, "HSE06": 74, "DD-r²SCAN": 76}, "[1 0 1]": {"r²SCAN": 110, "HSE06": 111, "DD-r²SCAN": 112}}}, "classical_rates_with_an_assumed_prefactor_of_1e13_per_s": {"at_400_°C": {"log10_of_hops_per_s": {"r²SCAN": 8.6, "HSE06": 8.3, "DD-r²SCAN": 8.3}, "factor_at_1_GPa_of_pressure": {"r²SCAN": 0.87, "HSE06": 0.9, "DD-r²SCAN": 0.87}, "range_of_the_methods_in_decades": 0.3}, "at_1000_°C": {"log10_of_hops_per_s": {"r²SCAN": 10.7, "HSE06": 10.5, "DD-r²SCAN": 10.5}, "factor_at_1_GPa_of_pressure": {"r²SCAN": 0.93, "HSE06": 0.95, "DD-r²SCAN": 0.93}, "range_of_the_methods_in_decades": 0.2}}}, "agreement_of_the_methods": "Each of the defect's volumes and slopes has 3 to 4 methods. Of the 11 that aren't close to zero, they agree on every sign, and their range is a median 4% of the largest size.", "series_in_r²SCAN": {"hydrostatic_pressure": {"volume_change_%": [-1.5, 0.0, 1.5], "pressure_GPa": [1.5, 0.0, -1.4], "lowest_form": {"mean_distance_from_As_to_its_2_nearest_Si_Å": [2.26, 2.263, 2.266]}, "saddle": {"mean_distance_from_As_to_its_3_nearest_Si_Å": [2.286, 2.291, 2.297]}, "barrier_eV": [0.598, 0.586, 0.574]}, "biaxial_strain_on_(0 0 1)_unless_another_is_named": {"strain_%": [-2.0, -1.0, 0.0, 1.0, 2.0], "stress_GPa": [-3.91, -1.9, 0.0, 1.78, 3.46], "volume_change_per_unit_strain": 1.27, "lowest_form": {"plane": ["(0 1 0)", "(0 1 0)", null, "(0 0 1)", "(0 0 1)"], "mean_distance_from_As_to_its_2_nearest_Si_Å": [2.289, 2.262, 2.263, 2.266, 2.27]}, "saddle": {"plane": ["(0 1 0)", "(0 1 0)", null, "(0 0 1)", "(0 0 1)"], "mean_distance_from_As_to_its_3_nearest_Si_Å": [2.276, 2.283, 2.291, 2.295, 2.299]}, "barrier_eV": [0.238, 0.394, 0.586, 0.471, 0.35]}, "uniaxial_stress_along_[1 1 0]_unless_another_is_named": {"strain_%": [-1.0, 0.0, 1.0], "stress_GPa": [-1.76, 0.0, 1.69], "volume_change_per_unit_strain": 0.59, "lowest_form": {"direction": ["[1 0 -1]", null, "[0 1 1]"], "mean_distance_from_As_to_its_2_nearest_Si_Å": [2.26, 2.263, 2.262]}, "saddle": {"direction": ["[1 0 1]", null, "[1 1 0]"], "mean_distance_from_As_to_its_3_nearest_Si_Å": [2.286, 2.291, 2.293]}, "barrier_eV": [0.554, 0.586, 0.593]}}, "run_times": ["r²SCAN relaxation and search for lower states of the perfect supercell, in the DFT code (256 atoms): 158 s on 16 vCPUs (AMD EPYC).", "r²SCAN relaxation and search for lower states, in the DFT code (257 atoms): 184 s on 16 vCPUs (AMD EPYC).", "r²SCAN relaxations and searches for lower states under strain of the perfect supercell, in the DFT code, 7 runs (256 atoms): 170 to 340 s each on 16 vCPUs (AMD EPYC).", "r²SCAN relaxations and searches for lower states under strain, in the DFT code (257 atoms): 1,476 s on 16 vCPUs (AMD EPYC).", "r²SCAN saddle search and search for lower states, in the DFT code (257 atoms): 1,075 s on 16 vCPUs (AMD EPYC).", "r²SCAN saddle searches and searches for lower states under strain, in the DFT code (257 atoms): 2,633 s on 16 vCPUs (AMD EPYC).", "HSE06 relaxation and search for lower states of the perfect supercell, in the DFT code (256 atoms): 30 s on one H200.", "HSE06 relaxation and search for lower states, in the DFT code (257 atoms): 47 s on one H100.", "HSE06 saddle search and search for lower states, in the DFT code (257 atoms): 48 s on one H100.", "PBEsol relaxation and search for lower states of the perfect supercell, in the DFT code (256 atoms): 60 s on 16 vCPUs (AMD EPYC).", "PBEsol relaxation and search for lower states, in the DFT code (257 atoms): 235 s on 16 vCPUs (AMD EPYC).", "PBEsol saddle search and search for lower states, in the DFT code (257 atoms): 101 s on 16 vCPUs (AMD EPYC).", "DD-r²SCAN relaxation and search for lower states of the perfect supercell, in the DFT code (256 atoms): 47 s on one H200.", "DD-r²SCAN relaxation and search for lower states, in the DFT code (257 atoms): 62 s on one H100.", "DD-r²SCAN saddle search and search for lower states, in the DFT code (257 atoms): 63 s on one H100."]}